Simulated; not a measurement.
{"guest": "Zr", "face": "NiAl(100)", "about": "Zr in place of Ni, from the face inwards. That bears on whether it gathers at the face of a growing film of NiAl, or is buried in it. The face was cut from the crystal with a = 2.88 Å, with Al outermost.", "method": "Plane-wave PAW DFT in VASP 6.6.1, with its usual datasets at 450 eV. rev-vdW-DF2 made the structures, from the proposals of the learned potential PET-MAD. RPBE, BEEF-vdW and r²SCAN+rVV10 are single points on those, with all lengths scaled to each one's own lattice. The face is an ideal one, in a small cell with no other defect, and energies are electronic unless they say otherwise. The slab is Al40Ni32, 11.5 Å thick with its lowest 24 atoms held, in a cell of 0.66 nm² by 25 Å. Its k-mesh is 3×3 for structures and 4×4 shifted for energies, which are extrapolated from a Gaussian smearing of 0.2 eV, and have a dipole correction. The slab's runs have no spin, and each state was tested for a magnet from one start in rev-vdW-DF2. Against rev-vdW-DF2's, lengths are +1.3% in RPBE, +0.7% in BEEF-vdW, -0.7% in r²SCAN+rVV10. The guest is counted from solid Zr, and the atom that it replaces from ferromagnetic solid Ni, which needn't be in equilibrium with this compound.", "search": "One Ni atom was replaced in each of 2 of its planes. At each site, PET-MAD relaxed 32 starts up to 1.5 Å off the site, and DFT the lowest one or two that stayed within 2.4 Å of it and left the other atoms on theirs. Any structure in which whole planes of the film had slid was set aside, even if lower, since these values are for the unfaulted film. The guest may be lower between the atoms, on top of the face, or where a neighbour has filled the site, none of which is sought here, and nor is any barrier.", "known_errors": ["Our check against measurements, mostly quoted ones, had only lone atoms in pure metals, with no halogen and only two on a lattice site. It added the interstitials' zero-point energies. For the deepest H's energy against the enthalpy of solution in the bulk, in 14 cases (H), rev-vdW-DF2 was off by a mean 0.11 eV (24% of their mean size), and by 21% in the changes between them, which met our mark. The first figure is 42% in RPBE, 52% in BEEF-vdW and 23% in r²SCAN+rVV10. For the face's state against the deepest, beside the enthalpy of segregation, in 15 cases (C, S, Si and H), rev-vdW-DF2 was off by a mean 0.29 eV (23% of their mean size), and by 56% in the changes between them, which missed our mark. The first figure is 25% in RPBE, 25% in BEEF-vdW and 30% in r²SCAN+rVV10. Those on a lattice site were off by 0.70 eV (50%) and 0.75 eV (79%), against measurements that we had marked beforehand as weak.", "In random samples, the differences between a case's states and tops moved by a mean 0.01 eV (1% of their mean size) and at most 0.10 eV, in 174 cases, with two more k-points each way in rev-vdW-DF2. Lone atoms' formation energies then moved by a mean 0.01 eV (1% of their mean size) and at most 0.14 eV, in 171 cases. The Bader charges' grid wasn't tested.", "Our DFT code, a second code with its own datasets, differed on the energies between states and tops by a mean 0.02 eV (1% of their mean size) and at most 0.14 eV, in 122 cases, and in r²SCAN+rVV10 by a mean 0.02 eV (1% of their mean size) and at most 0.15 eV, in 122 cases. It didn't repeat the formation energies.", "On lattice sites, a larger slab moved those differences in rev-vdW-DF2 by a mean 0.11 eV (13% of their mean size) and at most 0.53 eV, in 18 cases, and the formation energies by a mean 0.09 eV (5% of their mean size) and at most 0.59 eV, in 20 cases.", "Between the atoms, a larger slab moved those differences in rev-vdW-DF2 by a mean 0.08 eV (4% of their mean size) and at most 0.37 eV, in 9 cases, and the formation energies by a mean 0.05 eV (4% of their mean size) and at most 0.20 eV, in 9 cases.", "With three times the starts, on the same potential, 1 of 119 states and 1 of 15 tops were new or over 0.05 eV lower."], "sites": [{"site_under_the_outermost_atoms_Å": 1.4, "outcome": "No minimum was found with the guest on that site. DFT's starts ended 3 with one of the film's atoms moved by over 1.5 Å."}, {"site_under_the_outermost_atoms_Å": 4.3, "the_guest_lies": "in the site", "formation_energy_eV": {"rev-vdW-DF2": 2.68, "RPBE": 2.52, "BEEF-vdW": 2.64, "r²SCAN+rVV10": 3.11, "range": "0.59 eV, 22% of their mean size", "signs": "agree"}, "in_rev-vdW-DF2": {"move_off_the_site_Å": 0.25, "height_over_the_clean_face's_outermost_atoms_Å": -4.05, "nearest_neighbours_Å": {"Ni": [2.59, 2.82, 2.82, 2.91, 2.91, 3.04], "Al": [2.72, 2.72, 2.73, 2.73, 2.73, 2.73, 2.75, 2.75]}, "bader_charge_e": 0.8, "largest_move_of_a_film_atom_Å": 0.61, "it_and_its_neighbours_Å": "Zr 0.00 0.00 -4.05; Ni -0.10 -0.10 -1.46; Al 0.21 2.25 -2.53; Al 2.25 0.21 -2.53; Al 0.01 2.10 -5.80; Al 2.10 0.01 -5.80; Al -2.16 -0.02 -5.73; Al -0.02 -2.16 -5.73; Al -2.36 -0.03 -2.64; Al -0.03 -2.36 -2.65; Ni -1.99 1.99 -4.19; Ni 1.99 -1.99 -4.19; Ni 2.05 2.05 -4.25; Ni -2.05 -2.06 -4.18; Ni -0.03 -0.03 -7.09"}}], "doubts": ["Some of these results are doubtful; see the notes after them."], "notes_on_the_results": {"doubts": ["The clean slab may be a magnet, as its test with spin gave no usable energy."]}, "run_times": ["rev-vdW-DF2 single points on a crystal at several volumes in VASP, 3 runs (1 to 2 atoms): 289 to 381 s each on 16 vCPUs (AMD EPYC, Intel Xeon).", "RPBE single points on a crystal at several volumes in VASP, 3 runs (1 to 2 atoms): 28 to 52 s each on 16 vCPUs (AMD EPYC, Intel Xeon).", "BEEF-vdW single points on a crystal at several volumes in VASP, 3 runs (1 to 2 atoms): 356 to 385 s each on 16 vCPUs (AMD EPYC, Intel Xeon).", "r²SCAN+rVV10 single points on a crystal at several volumes in VASP, 3 runs (1 to 2 atoms): 86 to 272 s each on 16 vCPUs (AMD EPYC).", "a search with the learned potential PET-MAD, 3 runs (72 atoms): 48 to 71 s each on 16 vCPUs (AMD EPYC, Intel Xeon).", "rev-vdW-DF2 relaxation of a slab in VASP, with the learned potential PET-MAD choosing the steps, 6 runs (72 atoms): 341 to 5,076 s each on 16 vCPUs (AMD EPYC, Intel Xeon).", "rev-vdW-DF2 single point on a slab in VASP, with Bader's charges by critic2, 2 runs (72 atoms): 429 to 515 s each on 16 vCPUs (AMD EPYC, Intel Xeon).", "RPBE, BEEF-vdW and r²SCAN+rVV10 single points on a slab in VASP, 2 runs (72 atoms): 2,121 to 2,582 s each on 16 vCPUs (AMD EPYC, Intel Xeon).", "rev-vdW-DF2 test for spin in VASP, 2 runs (72 atoms): 5,121 to 6,112 s each on 16 vCPUs (AMD EPYC)."]}